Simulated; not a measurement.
{"formula": "Ho2O2S", "space_group": "P-3m1", "property": "lattice thermal conductivity", "of": {"temperature_K": 600}, "method": {"name": "the phonons' Boltzmann equation with three-phonon, four-phonon and isotope scattering, and wave-like tunnelling between branches, on forces from r²SCAN", "program": "Our DFT code, phono3py 4.13 and FourPhonon 1.3, with our own scripts for the force constants", "known_error": "In our test of r²SCAN near 300 K on 44 crystals that are bonded in three dimensions, it lay typically 13% above single crystals' measured values and 50% above polycrystals', and one in ten was off by a factor of 2."}, "notes": ["The crystal is taken as perfectly ordered, and any mixing of its elements on one kind of site, as in a solid solution, would usually lower the conductivity, and greatly if their masses differ widely.", "The conductivity is a mean over directions, for the perfect lattice as it is at 0 K, whether or not that survives to this temperature.", "The force constants were fitted to the forces in 114 randomly displaced supercells, with Born charges found by perturbation theory in our DFT code with r²SCAN.", "The strongest bonds set the cubic forces' share, which says little of a loosely held atom.", "The carriers' medians are weighted by the heat that each mode carries, and that of the free path needn't be the product of the other two. These medians follow whichever modes still carry the heat, so more scattering can raise them.", "Branches are counted from the lowest at each wavevector.", "The phonons' mesh has 2,601 wavevectors, and a listed mode's share of the heat is that of all its equivalent wavevectors together. The modes nearest Γ also stand for the longer waves that the mesh misses, so their shares, and those of the lowest frequencies, depend on the mesh.", "Tunnelling between branches is in the conductivity, and is left out of the shares of the heat and of the medians.", "The grains' walls are taken to scatter every phonon. The values by axis within one grain have the bulk crystal's tunnelling.", "The 4f levels of Ho, which scatter phonons and hold heat in a real crystal, are left out.", "Wavevectors q are in the reciprocal axes of the conventional cell.", "Our tests of these vibrations against measurement had no crystal with a partly filled 4f shell in the core.", "The remaining notes are on the crystal's structure and ground state.", "Ho is calculated as trivalent, with its 4f electrons held in the core, so their moment and levels are left out. Its PAW file is pslibrary's, regenerated with an added f projector that was set by agreement with VASP.", "The gap in r²SCAN is usually too narrow, but the 4f levels that are left out, above all Pr's and Tb's, can really lie inside a wide gap, and make the real one narrower still."], "caution": "The crystal's structure or ground state is in some doubt; see the notes after the results.", "values": {"conductivity_W_per_m_K": 7.4, "conductivity_by_axis_W_per_m_K": {"a": 8.3, "b": 8.3, "c": 5.5}, "isotopically_pure_conductivity_W_per_m_K": 7.4, "conductivity_in_100_nm_grains_W_per_m_K": 5.0, "conductivity_by_axis_within_one_100_nm_grain_W_per_m_K": {"a": 6.0, "b": 6.0, "c": 3.1}, "frequency_below_which_heat_is_carried_in_100_nm_grains_cm-1": {"50%": 87, "90%": 181}, "percent_of_heat_by_the_lowest_three_branches_in_100_nm_grains": 73, "lattice_thermal_diffusivity_mm2_per_s": 3.0, "isochoric_heat_capacity_MJ_per_m3_K": 2.46, "heat_carriers": {"median_free_path_nm": 27, "median_speed_km_per_s": 2.6, "median_lifetime_ps": 10, "percent_of_heat_capacity_that_carries_half_the_heat": 1.8}, "frequency_below_which_heat_is_carried_cm-1": {"50%": 70, "90%": 153}, "percent_of_heat_by_frequency_cm-1": {"0 to 25": 6, "25 to 50": 26, "50 to 75": 21, "75 to 100": 20, "100 to 125": 11, "125 to 150": 6, "150 to 175": 3, "175 to 200": 2, "200 to 225": 1, "225 to 250": 1, "over 250": 4}, "percent_of_heat_by_branch": {"1": 27, "2": 24, "3": 31, "4": 6, "5": 5, "6": 2, "7 to 15": 6}, "modes_that_carry_the_most_heat": [{"branch": 3, "at": "q = (1/17, 0, 0)", "equivalent_wavevectors": 6, "frequency_cm-1": 32, "speed_km_per_s": 5.2, "lifetime_ps": 58, "percent_of_heat": 4.9}, {"branch": 3, "at": "q = (0, 0, 1/9)", "equivalent_wavevectors": 2, "frequency_cm-1": 29, "speed_km_per_s": 5.1, "lifetime_ps": 170, "percent_of_heat": 4.7}, {"branch": 3, "at": "q = (1/17, 0, 1/9)", "equivalent_wavevectors": 6, "frequency_cm-1": 44, "speed_km_per_s": 5.2, "lifetime_ps": 35, "percent_of_heat": 2.5}, {"branch": 1, "at": "q = (1/17, 0, 0)", "equivalent_wavevectors": 6, "frequency_cm-1": 17, "speed_km_per_s": 2.8, "lifetime_ps": 100, "percent_of_heat": 2.4}, {"branch": 1, "at": "q = (0, 1/17, 1/9)", "equivalent_wavevectors": 6, "frequency_cm-1": 25, "speed_km_per_s": 3.0, "lifetime_ps": 86, "percent_of_heat": 2.0}, {"branch": 3, "at": "q = (1/17, 1/17, 1/9)", "equivalent_wavevectors": 12, "frequency_cm-1": 62, "speed_km_per_s": 4.8, "lifetime_ps": 16, "percent_of_heat": 1.6}, {"branch": 2, "at": "q = (1/17, 0, 1/9)", "equivalent_wavevectors": 6, "frequency_cm-1": 25, "speed_km_per_s": 3.0, "lifetime_ps": 58, "percent_of_heat": 1.4}, {"branch": 3, "at": "q = (0, 1/17, 1/9)", "equivalent_wavevectors": 6, "frequency_cm-1": 43, "speed_km_per_s": 5.0, "lifetime_ps": 20, "percent_of_heat": 1.4}], "heat_capacity_weighted_anharmonic_linewidth_percent_of_frequency": 2.5, "cubic_forces_at_classical_thermal_displacements_percent_of_harmonic": 20, "four_phonon_percent_of_heat_carrying_phonons_scattering": 8, "tunnelling_percent_of_conductivity": 2}, "structure": {"cell": {"a": 3.761, "c": 6.551}, "sites": [["Ho", "2d", "1/3", "2/3", 0.2834], ["O", "2d", "1/3", "2/3", 0.6289], ["S", "1a", 0, 0, 0]], "relaxed_in": "r²SCAN", "starting_structure": "a calculated one from the Materials Project"}, "ground_state": {"method": "r²SCAN", "program": "our DFT code", "energy_above_hull_meV_per_atom": 0, "magnetic_order_without_4f_moments": "none"}, "notes_on_the_results": {"notes": ["The conductivity would be 10% higher without four-phonon scattering, and 2% lower in the relaxation-time approximation.", "Our own correction for the longest sound waves, which phono3py's mesh samples poorly, gives 9% of the conductivity.", "Tunnelling isn't calculated again for the mean values without four-phonon scattering, with one isotope of each element and in grains, but is held at 0.16 W/(m K).", "By the fitted force constants, the lowest optical mode at Γ is 107 cm⁻¹, moving the atoms mostly perpendicular to c, with 98% of its kinetic energy on Ho; and the lowest mode of the waves that double the cell, at A, is 63 cm⁻¹, moving the atoms mostly perpendicular to c, with 93% of its kinetic energy on Ho.", "A separate calculation of its harmonic spectrum, by frozen waves, found no imaginary mode at its own wavevectors.", "The remaining notes are on the crystal's structure and ground state.", "Learned potentials relaxed some other structures of this formula and put them higher, and DFT didn't calculate them, so one may still be lower."]}, "run_times": {"this_property": ["Drawing of randomly displaced supercells: 1 s on 4 vCPUs (AMD EPYC).", "Our DFT code, r²SCAN single point, 118 runs: from 8 s (20 atoms, 2×2×2 k-mesh) to 31 s (30 atoms, 18 k-points) on 4 vCPUs (AMD EPYC), summing to 27 min.", "Our DFT code, r²SCAN DFPT permittivity and Born charges with their ground state (5 atoms, 144 k-points, 144-point k-mesh for the field's response in a reduced basis, 400-point k-mesh for the sum of the electric susceptibility): 57 s on 4 vCPUs (AMD EPYC).", "phono3py and FourPhonon, phonon Boltzmann transport with three-phonon scattering and randomly sampled four-phonon processes, after a fit of force constants to given forces (5 atoms, 2,601 three-phonon q-points): 2.2 min on 16 vCPUs (Intel Xeon).", "Together these used 2.4 vCPU-hours."]}}